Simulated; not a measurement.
{"formula": "Rb4RhAsCl12", "space_group": "P4/mmm", "property": "band gap", "method": {"name": "HSE06, without phonons or spin–orbit coupling", "program": "dft", "known_error": "In our tests on 13 compounds of Ru, Rh or Os without moments, to which it gave under 2.3 eV, HSE06's gap was always wider than the measured one, by 0.35 eV on average."}, "notes": ["Whether the gap is direct is left open, since the calculated cell is nearly 4 copies of a smaller one, whose bands it folds together.", "The remaining notes are on the crystal's structure and ground state.", "Without a U, r²SCAN+rVV10 can turn an insulating oxide or halide with moments into a metal.", "r²SCAN+rVV10 can give a metal moments that are too large, or that the real one lacks, and can choose the wrong order."], "caution": "Some of these results are doubtful; see the notes after them.", "structure": {"cell": {"a": 6.9, "c": 9.841}, "sites": [["Rb", "4i", 0, 0.5, 0.2348], ["Rh", "1a", 0, 0, 0], ["As", "1d", 0.5, 0.5, 0.5], ["Cl", "2g", 0, 0, 0.2393], ["Cl", "2h", 0.5, 0.5, 0.2656], ["Cl", "4j", 0.2399, 0.2399, 0], ["Cl", "4k", 0.2635, 0.2635, 0.5]], "relaxed_in": "r²SCAN+rVV10", "starting_structure": "a guess, made by putting other elements into another crystal's structure, and relaxing or resizing it with learned potentials"}, "values": {"band_gap_eV": 0.08, "gap_type": null, "least_direct_gap_eV": null}, "ground_state": {"method": "r²SCAN+rVV10", "program": "dft", "energy_above_hull_meV_per_atom": 0, "band_gap_eV": 0.0, "magnetic_order": "ferromagnetic", "kind_of_order_is_decided_in_this_method": false}, "notes_on_the_results": {"notes": ["HSE06 loses the moments that r²SCAN+rVV10 has, so its result is for a state without any.", "The remaining notes are on the crystal's structure and ground state.", "The magnetic order is undecided, since the lowest states are too close to rank with confidence.", "The ground state's Fermi level lies about 0.4 eV below a gap of about 1.6 eV, with 2 holes between them for every 18 atoms."]}, "run_times": {"this_property": ["HSE06 single point with band energies, 2 runs (18 atoms, 32 k-points, spin-polarised): 79 s (bands at 2 k-points) and 1.9 min (bands at 3 k-points) on 16 vCPUs.", "PBEsol+U single point (18 atoms, 8 k-points, spin-polarised): 7 s on 4 vCPUs (AMD EPYC).", "HSE06 single point (18 atoms, 32 k-points, spin-polarised): 27 s on 16 vCPUs (AMD EPYC).", "Together these used 59 vCPU-minutes."]}}